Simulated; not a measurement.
{"formula": "Rb2CaThSe4", "space_group": "P2/m", "property": "band gap", "method": {"name": "HSE06, without phonons or spin–orbit coupling, but for the values that name the coupling", "program": "dft", "known_error": "In our tests on 150 semiconductors to which it gave 1 to 4 eV, HSE06 missed the measured gap by 0.3 eV on average, and was up to about 1 eV too narrow in ionic ones."}, "notes": ["The change that spin–orbit coupling makes to the gap is from HSE06 made self-consistent with it.", "In our tests on 16 gaps under 4 eV, HSE06 with the coupling was 0.2 eV narrower than measured on average, and it can be 1 eV narrower in an ionic crystal.", "Coordinates of k are in the reciprocal axes of the conventional cell."], "values": {"band_gap_eV": 2.76, "gap_type": "indirect, but nearly direct", "valence_top_at": "zone-boundary point k = (0.5, 0, −0.5)", "conduction_bottom_at": "Γ", "least_direct_gap_eV": 2.77, "least_direct_gap_at": "Γ", "band_gap_with_spin_orbit_eV": 2.66, "gap_type_with_spin_orbit": "direct, or nearly so", "least_direct_gap_with_spin_orbit_eV": 2.66}, "structure": {"cell": {"a": 7.443, "b": 4.361, "c": 8.273, "beta": 107.65}, "sites": [["Rb", "1a", 0, 0, 0], ["Rb", "1e", 0.5, 0.5, 0], ["Ca", "1f", 0, 0.5, 0.5], ["Th", "1g", 0.5, 0, 0.5], ["Se", "2m", 0.2425, 0, 0.6996], ["Se", "2n", 0.2722, 0.5, 0.2979]], "relaxed_in": "r²SCAN+rVV10", "starting_structure": "a calculated one from the Alexandria database"}, "ground_state": {"method": "r²SCAN+rVV10", "program": "dft", "energy_above_hull_meV_per_atom": 3, "band_gap_eV": 2.35, "band_gap_with_spin_orbit_eV": 2.27, "magnetic_order": "none"}, "run_times": {"this_property": ["HSE06 single point with band energies, 2 runs (8 atoms): 7 s (18 k-points, bands at 1 k-point) and 27 s (48 k-points, bands at 5 k-points) on 16 vCPUs.", "HSE06+SOC single point with band energies (8 atoms, 18 k-points, bands at 1 k-point): 44 s on 16 vCPUs (AMD EPYC).", "Together these used 21 vCPU-minutes."]}}